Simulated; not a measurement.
{"title": "Infrared bands before and after a step. Co-reactant's ligand exchange, on hydroxylated α-Al₂O₃(0001), with 15.3 bridging OH per nm²: first MoF₆ binds at O–H and loses F as HF; and in this step H₂O replaces the grafted group's F with OH, releasing HF", "sort": "co-reactant's ligand exchange", "process": "Steps of this sort occur in a co-reactant's half-cycle of atomic layer deposition. These molecules and this surface are one of many combinations that were calculated for comparison, and need not be a working process.", "equation": "O–MoF₅* + H₂O → O–MoF₄(OH)* + HF", "notation": "A star marks what is bound to the surface. The atoms before a grafted atom count the surface's hydrogens that its ligands have taken, and it may be bonded to more.", "surface": "hydroxylated α-Al₂O₃(0001), with 15.3 bridging OH per nm², carrying the product of O–H* + MoF₆ → O–MoF₅* + HF. Its Mo atom is bonded to one O of the face's own", "molecules": ["MoF₆, molybdenum hexafluoride", "H₂O, water", "HF, hydrogen fluoride"], "series": [{"series": "on several surfaces: first MoF₆ binds at X–H and loses F as HF; and in this step H₂O replaces the grafted group's F with OH, releasing HF", "what_changes": "the surface", "here": "hydroxylated α-Al₂O₃(0001), with 15.3 bridging OH per nm²"}, {"series": "on hydroxylated α-Al₂O₃(0001), with 15.3 bridging OH per nm²: first MF₆ binds at O–H and loses F as HF; and in this step H₂O replaces the grafted group's F with OH, releasing HF", "what_changes": "the central atom M", "here": "Mo"}], "method": {"structures": "The slab was cut from the bulk crystal, with 4 Al–O₃–Al layers, of which the lowest is held. Each outer Al was replaced by three H. Its back is bare and relaxed. The cell has r²SCAN+rVV10's own lattice constants. A learned potential (or in a few steps a rule) proposed the step's product, and r²SCAN+rVV10 in our DFT code relaxed it and the surface before the step. Lower forms may exist. The periodic cell is 12.58 by 12.58 Å at 120°, with about 10 Å of vacuum along z. For this record each method relaxed all but the 35 held atoms again, in that same cell, by our quasi-Newton optimiser on VASP's forces, to 0.015 eV/Å unless a doubt says otherwise.", "dft": "Plane-wave PAW DFT in VASP 6.6.1, with a cutoff of 520 eV, the Γ point alone, Gaussian smearing of 0.01 eV, a dipole correction, and no spin unless a note says so. A value is r²SCAN+rVV10's unless it names another method.", "vibrations": "Each method's force constants are from central differences of its forces, at ±0.03 Å, or ±0.015 Å for an H on C, N, O, F or another H. Only the atoms whose positions are listed move: the added and the reacting groups, some other groups whose bond to H the step stretches, shortens or turns, and some of the atoms that hold them. The others are held in place, and atoms that a translation of the slab relates share their constants.", "bands": "A band gathers nearby modes with one assignment, and gives their summed intensity and their mean wavenumber, weighted by the intensities of r²SCAN+rVV10's modes. Another method's modes, and those with every moving H replaced by D, are matched by overlap, and left out where that is poor. Modes under 300 cm⁻¹ aren't given, nor the slab's own, nor most that are dark because like groups move out of phase. A band's coupling is the kinetic energy that the held neighbours would have as free masses, as a share of its own. It's stated from 4%, where the band is less sure, and the band is left out from 8%, or from 30% for a ligand's own motion. Some that are given still lie among the slab's own phonons, and would mix with them.", "assignments": "Our code makes the assignments, by each bond's share of the potential energy and the bends' kinetic energies. Shares are rough for bends, and for bonds in a ring or a bridge, so a name with a share under half is unsure too. “On” lists a group's bonded neighbours, and a dash says nothing of a bond's order. Symmetric and antisymmetric compare a bridge's bonds to like atoms, and otherwise the like bonds of the atom that is named first. A skeletal bend changes the directions of the named atom's bonds to heavy atoms. Its share is scaled down above 1100 cm⁻¹, where such motion is mostly recoil. A group is called hydrogen-bonded if its H points towards a C, N, O or F within 2.2 Å, and weakly so within 2.6 Å. Those limits are 2.3 and 2.9 Å for a heavier chalcogen or halogen, and 1.8 and 2.05 Å for a hydride. A force constant is the Cartesian one between the bond's two atoms, along the bond, and not a valence one.", "intensities": "An intensity is the usual double-harmonic one, per mole of cells, for only the named directions of the field. The normal one is from the slope of the whole cell's dipole, so it includes the slab's screening, and is that for a field in the vacuum. That slope is found from the forces in fields of ±0.1 V/Å in PBEsol, and otherwise from the displacements. The in-plane one sums both directions, from PBEsol's Born charges by perturbation theory, with no dipole correction. These are rough on so few k-points, and what their sum misses zero by is taken off the slab's own heavy atoms.", "anharmonicity": "“With anharmonicity” is an estimate for stretches of H, which takes each bond as a Morse oscillator whose exponent is from DFT's forces at ±0.06 Å, with one exponent for all of a carbon's H. It's rough for hydrogen-bonded groups."}, "known_errors": ["Against 27 measured bands of groups on oxides and nitrides, mostly as powders or films, r²SCAN+rVV10's wavenumbers (with anharmonicity for stretches of H, and otherwise harmonic) are a median 1.5% off, or 27 cm⁻¹, with 11 too high. 25 are within 6%, and the worst is 9% off. Of 24 differences of 20 cm⁻¹ or more between like bands, 19 have the right sign, and their median error is 60%. 2 more measured bands couldn't be matched with a calculated one. 1 hadn't finished, and couldn't turn the verdict. That missed our marks, which were a median of 2.5%, nine in ten within 6%, four signs in five, and differences to 50%.", "Intensities weren't checked on surfaces. In 21 measured bands of 8 small gases, r²SCAN+rVV10's are a median 18% off, and lie between 0.7 and 1.6 times the measured ones, which are themselves unsure by 10 to 20%.", "The former's intensities of over 10 km/mol changed by a median of under 1% (at most 87%).", "The former's intensities of over 10 km/mol changed by a median 3% (at most 25%).", "Wavenumbers are unscaled, and are for this one structure at rest, with its periodic images moving in phase. Overtones, Fermi resonances, line widths, temperature, other conformers and sites, and coupling to groups that are held are all left out."], "before_the_step": {"moving_atoms": "AlMoHO₂F₅", "modes_given": "9 of 30", "bands": [{"assignment": "O–H stretch of hydrogen-bonded OH on two Al", "at": "O114", "modes": 1, "harmonic_per_cm": {"r²SCAN+rVV10": 3824, "rev-vdW-DF2": 3690, "PBEsol": 3687}, "with_anharmonicity_per_cm": 3627, "harmonic_with_D_per_cm": 2786, "bond_Å": {"r²SCAN+rVV10": 0.958, "rev-vdW-DF2": 0.969, "PBEsol": 0.97}, "force_constant_eV_per_Å2": 50.4, "hydrogen_bond": "1.98 Å from H to F"}, {"assignment": "bend of OH on two Al", "at": "O114", "coupling_percent": 6, "modes": 1, "harmonic_per_cm": {"r²SCAN+rVV10": 896, "rev-vdW-DF2": 874, "PBEsol": 867}}, {"assignment": "Mo–O stretch of O on Al and Mo", "at": "O128", "modes": 1, "harmonic_per_cm": {"r²SCAN+rVV10": 867, "rev-vdW-DF2": 831, "PBEsol": 848}, "harmonic_with_D_per_cm": 867, "bond_Å": {"r²SCAN+rVV10": 1.759, "rev-vdW-DF2": 1.772, "PBEsol": 1.763}, "force_constant_eV_per_Å2": 31.9}, {"assignment": "Mo–F stretch of F on Mo", "at": "F155 F157 F158", "modes": 2, "harmonic_per_cm": {"r²SCAN+rVV10": 690, "rev-vdW-DF2": 665, "PBEsol": 679}, "range_per_cm": [676, 706], "by_field_per_cm": {"normal": 682, "in_plane": 693}, "harmonic_with_D_per_cm": 684, "bond_Å": {"r²SCAN+rVV10": 1.859, "rev-vdW-DF2": 1.872, "PBEsol": 1.86}, "force_constant_eV_per_Å2": 22.1}, {"assignment": "antisymmetric Mo–F stretch of F on Mo", "at": "F156 F157 F159", "coupling_percent": 13, "modes": 3, "harmonic_per_cm": {"r²SCAN+rVV10": 617, "rev-vdW-DF2": 596, "PBEsol": 605}, "range_per_cm": [567, 628], "harmonic_with_D_per_cm": 615, "bond_Å": {"r²SCAN+rVV10": 1.883, "rev-vdW-DF2": 1.897, "PBEsol": 1.886}, "force_constant_eV_per_Å2": 18.6}, {"assignment": "skeletal bend at Mo on five F and O", "at": "Mo154", "coupling_percent": 7, "modes": 1, "harmonic_per_cm": {"r²SCAN+rVV10": 316, "rev-vdW-DF2": 309, "PBEsol": 311}, "harmonic_with_D_per_cm": 314, "in_plane_intensity_km_per_mol": {"PBEsol": 1.9}}], "strongest_left_out_for_their_coupling": ["Al–O stretch of O on Al and Mo", "antisymmetric Al–O stretch of OH on two Al", "bend of OH on two Al", "Al–O stretch of OH on two Al", "skeletal bend at Mo on five F and O"], "agreement": "rev-vdW-DF2's wavenumbers lie a mean 3.2% below r²SCAN+rVV10's, and it agrees on the order of 3 of 3 pairs of bands 20 to 200 cm⁻¹ apart. PBEsol's wavenumbers lie a mean 2.4% below r²SCAN+rVV10's, and it agrees on the order of 3 of 3 pairs of bands 20 to 200 cm⁻¹ apart.", "positions_Å": "Al109 3.61 3.07 10.47; O114 1.68 6.55 11.29; O128 3.34 4.37 11.97; H135 1.62 6.45 12.24; Mo154 3.38 4.49 13.72; F155 3.31 4.47 15.60; F156 1.61 5.20 13.77; F157 2.73 2.74 13.89; F158 4.04 6.20 13.83; F159 5.13 3.83 13.82"}, "after_the_step": {"moving_atoms": "AlMoH₂O₃F₄", "modes_given": "11 of 33", "bands": [{"assignment": "O–H stretch of OH on Mo", "at": "O160", "modes": 1, "harmonic_per_cm": {"r²SCAN+rVV10": 3756, "rev-vdW-DF2": 3631, "PBEsol": 3656}, "with_anharmonicity_per_cm": 3569, "harmonic_with_D_per_cm": 2734, "bond_Å": {"r²SCAN+rVV10": 0.966, "rev-vdW-DF2": 0.977, "PBEsol": 0.976}, "force_constant_eV_per_Å2": 48.2}, {"assignment": "O–H stretch of hydrogen-bonded OH on two Al", "at": "O114", "modes": 1, "harmonic_per_cm": {"r²SCAN+rVV10": 3745, "rev-vdW-DF2": 3600, "PBEsol": 3561}, "with_anharmonicity_per_cm": 3537, "harmonic_with_D_per_cm": 2729, "bond_Å": {"r²SCAN+rVV10": 0.962, "rev-vdW-DF2": 0.973, "PBEsol": 0.976}, "force_constant_eV_per_Å2": 48.4, "hydrogen_bond": "1.93 Å from H to O"}, {"assignment": "bend of OH on two Al", "at": "O114", "coupling_percent": 6, "modes": 1, "harmonic_per_cm": {"r²SCAN+rVV10": 943, "rev-vdW-DF2": 928, "PBEsol": 941}, "harmonic_with_D_per_cm": 732}, {"assignment": "Mo–O stretch of O on Al and Mo", "at": "O128", "share_percent": 77, "modes": 1, "harmonic_per_cm": {"r²SCAN+rVV10": 891, "rev-vdW-DF2": 857, "PBEsol": 871}, "harmonic_with_D_per_cm": 881, "bond_Å": {"r²SCAN+rVV10": 1.752, "rev-vdW-DF2": 1.763, "PBEsol": 1.754}, "force_constant_eV_per_Å2": 33.7}, {"assignment": "bend of OH on Mo", "at": "O160", "share_percent": 73, "mixed_with": "Mo–O stretch of O on Al and Mo (17%)", "modes": 1, "harmonic_per_cm": {"r²SCAN+rVV10": 811, "rev-vdW-DF2": 783, "PBEsol": 777}}, {"assignment": "Mo–F stretch of F on Mo", "at": "F158", "modes": 1, "harmonic_per_cm": {"r²SCAN+rVV10": 693, "rev-vdW-DF2": 667, "PBEsol": 684}, "harmonic_with_D_per_cm": 690, "bond_Å": {"r²SCAN+rVV10": 1.853, "rev-vdW-DF2": 1.866, "PBEsol": 1.852}, "force_constant_eV_per_Å2": 22.9}, {"assignment": "antisymmetric Mo–F stretch of F on Mo", "at": "F155 F157 F158", "share_percent": 53, "mixed_with": "Mo–O stretch of OH on Mo (27%)", "coupling_percent": 7, "modes": 1, "harmonic_per_cm": {"r²SCAN+rVV10": 670, "rev-vdW-DF2": 651, "PBEsol": 669}, "harmonic_with_D_per_cm": 660, "bond_Å": {"r²SCAN+rVV10": 1.878, "rev-vdW-DF2": 1.89, "PBEsol": 1.878}, "force_constant_eV_per_Å2": 19.7}, {"assignment": "symmetric Mo–F stretch of F on Mo", "at": "F155 F157 F159", "share_percent": 55, "coupling_percent": 12, "modes": 1, "harmonic_per_cm": {"r²SCAN+rVV10": 630, "rev-vdW-DF2": 614, "PBEsol": 628}, "bond_Å": {"r²SCAN+rVV10": 1.893, "rev-vdW-DF2": 1.907, "PBEsol": 1.895}, "force_constant_eV_per_Å2": 17.6}, {"assignment": "antisymmetric Mo–F stretch of F on Mo", "at": "F155 F157 F159", "share_percent": 79, "coupling_percent": 10, "modes": 2, "harmonic_per_cm": {"r²SCAN+rVV10": 567, "rev-vdW-DF2": 549, "PBEsol": 559}, "range_per_cm": [560, 578], "by_field_per_cm": {"normal": 578, "in_plane": 564}, "harmonic_with_D_per_cm": 563, "bond_Å": {"r²SCAN+rVV10": 1.893, "rev-vdW-DF2": 1.906, "PBEsol": 1.894}, "force_constant_eV_per_Å2": 17.8}, {"assignment": "torsion of OH on Mo", "at": "O160", "share_percent": 44, "mixed_with": "bend of OH on two Al (22%); antisymmetric Al–O stretch of OH on two Al (18%)", "coupling_percent": 17, "modes": 1, "harmonic_per_cm": {"r²SCAN+rVV10": 547, "rev-vdW-DF2": 534, "PBEsol": 541}}], "strongest_left_out_for_their_coupling": ["Mo–O stretch of OH on Mo", "Al–O stretch of OH on two Al", "skeletal bend at Mo on four F and two O"], "agreement": "rev-vdW-DF2's wavenumbers lie a mean 3.1% below r²SCAN+rVV10's, and it agrees on the order of 17 of 17 pairs of bands 20 to 200 cm⁻¹ apart. PBEsol's wavenumbers lie a mean 1.8% below r²SCAN+rVV10's, and it agrees on the order of 17 of 17 pairs of bands 20 to 200 cm⁻¹ apart."}, "difference_spectrum": {"about": "r²SCAN+rVV10's harmonic spectrum of the moving groups alone, after the step less before, for a field along the normal, with Gaussian lines 20 cm⁻¹ wide at half height. These are its largest peaks above 1010 cm⁻¹ that come from the bands given, each as the km/mol of one line of the same height. A band that only shifts makes a loss beside a gain, though one of the two can be too low or too weak to be listed. Gases aren't included. Nor are any groups that were held, whose intensities can change by as much or more, as an adsorbate screens or turns them.", "peaks": [{"per_cm": 3824, "mostly": "O–H stretch of hydrogen-bonded OH on two Al"}, {"per_cm": 3746, "mostly": "O–H stretch of hydrogen-bonded OH on two Al"}], "held_groups": "By PBEsol's forces in fields of ±0.1 V/Å, and with each bond as a local mode, the held bonds' stretches' summed normal intensity goes from 247 to 284 km/mol for 19 O–H."}, "run_times": ["r²SCAN+rVV10 relaxation in VASP, after a rough warm-up in PBEsol, 2 runs (159 to 160 atoms): 1,567 to 3,182 s each on 32 vCPUs (AMD EPYC).", "r²SCAN+rVV10 force constants and dipole derivatives by finite differences in VASP, after a rough warm-up in PBEsol, 8 runs (159 to 160 atoms): 1,423 to 10,711 s each on 32 vCPUs (AMD EPYC, Intel Xeon).", "rev-vdW-DF2 relaxation in VASP, after a rough warm-up in PBEsol, 2 runs (159 to 160 atoms): 1,687 to 1,766 s each on 16 vCPUs (AMD EPYC).", "rev-vdW-DF2 force constants and dipole derivatives by finite differences in VASP, after a rough warm-up in PBEsol, 6 runs (159 to 160 atoms): 1,955 to 13,128 s each on 16 vCPUs (AMD EPYC, Intel Xeon).", "PBEsol relaxation in VASP, after a rough warm-up in PBEsol, 2 runs (159 to 160 atoms): 1,044 to 1,456 s each on 16 vCPUs (AMD EPYC, Intel Xeon).", "PBEsol force constants and dipole derivatives by finite differences in VASP, after a rough warm-up in PBEsol, 6 runs (159 to 160 atoms): 975 to 7,591 s each on 16 vCPUs (AMD EPYC).", "PBEsol Born charges by perturbation theory in VASP, after a rough warm-up in PBEsol, 2 runs (159 to 160 atoms): 2,520 to 4,539 s each on 16 vCPUs (Intel Xeon).", "PBEsol forces in two fields along the normal in VASP, after a rough warm-up in PBEsol, 2 runs (159 to 160 atoms): 706 to 862 s each on 16 vCPUs (AMD EPYC)."]}